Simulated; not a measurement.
{"formula": "CuInTiS3", "space_group": "P2_1/m", "property": "band gap under pressure", "method": {"name": "r²SCAN, from cells of slightly less and more volume with the shape and atoms relaxed, at 0 K", "program": "dft", "known_error": "In our tests of r²SCAN on nine mostly stiff crystals without moments, the gap's dE/d ln V was on average 1.0 eV from the measured one and its dE/dP 7 meV per GPa, though a soft crystal's error per GPa can be many times that."}, "notes": ["The remaining notes are on the crystal's structure and ground state.", "r²SCAN puts Cu's and Ag's filled d levels too high, so such a compound's gap is typically 0.6 to 1.1 eV too narrow, and can close."], "values": {"gap_slope_with_pressure_meV_per_GPa": -76.4, "gap_slope_with_log_volume_eV": 2.69, "least_direct_gap_slope_with_log_volume_eV": 2.12, "hydrostatic_bulk_modulus_GPa": 35.2}, "structure": {"cell": {"a": 8.117, "b": 3.584, "c": 8.961, "beta": 111.57}, "sites": [["Cu", "2e", 0.0785, 0.25, 0.1064], ["In", "2e", 0.2408, 0.25, 0.7472], ["Ti", "2e", 0.6917, 0.25, 0.6632], ["S", "2e", 0.1154, 0.25, 0.3687], ["S", "2e", 0.5312, 0.25, 0.3618], ["S", "2e", 0.7705, 0.25, 0.9441]], "relaxed_in": "r²SCAN", "starting_structure": "a calculated one from the Alexandria database"}, "ground_state": {"method": "r²SCAN", "program": "dft", "energy_above_hull_meV_per_atom": 89, "band_gap_eV": 0.15, "magnetic_order": "none"}, "notes_on_the_results": {"notes": ["With 1% less and more volume (steps of 0.01 in ln V), and the shape and atoms relaxed, the pressure changes by +0.37 and −0.34 GPa, which is a bulk modulus of 35.2 GPa. Each 1% of volume changes a by 0.49%, b by 0.18% and c by 0.47%, and the angles too.", "The r²SCAN gap changes by −26 meV when squeezed and by +28 meV when stretched, so dE/d ln V is 2.69 eV and dE/dP is −76.4 meV per GPa.", "The least direct gap changes by −20 meV when squeezed and by +23 meV when stretched, so its dE/d ln V is 2.12 eV and its dE/dP is −60.4 meV per GPa."]}, "run_times": {"this_property": ["r²SCAN relaxation in a fixed cell, 9 runs (12 atoms, 168 k-points): from 4 s (1 step) to 43 s (5 steps) on 16 vCPUs, summing to 3.8 min.", "r²SCAN single point with band energies, 3 runs (12 atoms, 100 k-points, bands at 166 k-points): 6 to 10 s each on 16 vCPUs, summing to 22 s.", "Together these used 66 vCPU-minutes."]}}